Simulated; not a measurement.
{"formula": "Pt6Ge2Si", "space_group": "P-62m", "property": "optical response and colour of a metal", "method": {"name": "r²SCAN", "program": "dft", "known_error": "In our tests on 21 metals, its reflectance near 633 nm missed the measured one by 4 percentage points in the median, but by 19 to 28 in copper, TiN and AuAl₂, and in an earlier test by 38 in VN."}, "notes": ["The spectrum is that of independent particles, without local fields or spin–orbit coupling. The free electrons' damping isn't calculated, but taken as 0.1 eV. The transitions between bands are smeared by 0.1 eV, and their lifetimes, which would smooth peaks and dips, are left out.", "A reflectance is a flat surface's at normal incidence, and the colour is that of its mirror reflection in daylight. They and ε are means over polarisations. The film is free-standing and has that mean ε, and the sunlight is AM1.5G. The sphere is far smaller than the wavelength, and a value for a range is a mean over photon energy.", "The lowest plasmon is taken as the first energy at which ε₁ rises through zero with an ε₂ under 2, or under 5 if that zero is sharp. The strongest peak of energy loss can lie far higher. Over 8 eV ε₁ often grazes zero, so the plasmon can be many eV wide, and another zero could have counted. Its energy hasn't been tested against measurement."], "values": {"unscreened_plasma_energy_of_free_electrons_eV": 4.0, "least_unscreened_plasma_energy_over_polarisations_eV": 3.71, "polarisation_of_plasmon_and_onset": "along c", "lowest_plasmon_eV": 15.67, "interband_onset_eV": null, "reflectance_percent": {"450 nm": 54, "550 nm": 60, "633 nm": 56, "650 nm": 56}, "permittivity_at_633_nm": {"ε1": 13, "ε2": 30}, "interband_ε2": {"0.5 eV": 23, "0.75 eV": 8.5, "1 eV": 16, "1.25 eV": 23, "1.5 eV": 26, "2 eV": 31, "3 eV": 13, "5 eV": 8.7}, "colour_CIELAB": {"L*": 81, "a*": -3, "b*": 4, "C*": 5}, "sunlight_absorbed_by_an_opaque_piece_percent": 45, "daylight_through_a_10_nm_film_percent": 14, "width_of_hyperbolic_range_eV": 0.11, "absorption_of_a_small_sphere_in_water_um2_per_um3": {"400 to 700 nm": 13, "700 to 1350 nm": 3.7}, "mean_interband_ε2_from_800_to_2500_nm": 18}, "structure": {"cell": {"a": 6.596, "c": 3.612}, "sites": [["Pt", "3f", 0.2667, 0, 0], ["Pt", "3g", 0.6215, 0, 0.5], ["Ge", "2c", "1/3", "2/3", 0], ["Si", "1b", 0, 0, 0.5]], "relaxed_in": "r²SCAN", "starting_structure": "a calculated one from the Open Quantum Materials Database"}, "ground_state": {"method": "r²SCAN", "program": "dft", "energy_above_hull_meV_per_atom": 73, "magnetic_order": "none"}, "notes_on_the_results": {"notes": ["The free electrons' plasma energy is 4.00 eV (3.7 across c and 4.5 along c). The plasmon is given for light polarised along c, where the crystal conducts best. That polarisation's ε₁ first rises through zero at 1.00 eV, but with an ε₂ of 11 that is too damped to count as a plasmon. The lowest zero that is sharp, or has little loss, is the plasmon at 15.67 eV.", "Up to 8 eV, the mean ε₂ of the transitions between bands has a local peak of 33 at 2.1 eV. For light polarised along c, the ε₂ of the transitions between bands is already over 1 at 0.3 eV, the lowest energy that is looked at, so no onset is given. A clear window, in which it stays under 1 just above the plasmon, is looked for only where the plasmon lies under 5 eV.", "The absorption of a small sphere of it in water has no strong, clear peak between 0.5 and 5 eV, but rises to 46 μm² per μm³ by 5 eV. The sphere's plasmon needs ε₁ near −3.5 and a small ε₂.", "From 0.73 eV to 0.84 eV the crystal is hyperbolic: ε₁ is negative for one polarisation and positive for another, and in both larger in size than ε₂. The loss matters least at 0.74 eV, where ε is 10 + 7.7i across c and −28 + 23i along c. Its lower end is set by the positive ε₁, and just beyond it ε is 7.8 + 8.1i across c. Its upper end is set by the negative ε₁, and just beyond it ε is −15 + 15i along c."]}, "run_times": {"this_property": ["r²SCAN single point with independent-particle optics (9 atoms, 588 k-points, 144 bands, k·p interpolation between the k-points): 1.9 min on 4 vCPUs (AMD EPYC)."]}}